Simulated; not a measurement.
{"step": "TiCl* → Ti* + Cl*", "face": "Al₃Ti(110)", "about": "Part of a network of reactions for the thermal atomic layer deposition of Al3Ti on itself. The slab was cut from the crystal at rev-vdW-DF2's lattice (a = 3.833, c = 8.610 Å), and is 8.1 Å thick, with its lowest 57% of atoms held and Al outermost. In rev-vdW-DF2 it had the lowest surface energy of 23 endings of 9 low-index faces that aren't polar, each in its smallest cell, at chemical potentials midway between those of the film's equilibria with its two neighbouring solids. In rev-vdW-DF2's tests of this slab with Cl, CO and an adatom, a finer k-mesh than the energies' moved an energy of adsorption by up to 0.03 eV (1.9%), a wider cell (where the site was the same) by 0.007 eV (0.5%), and more held layers by 0.07 eV (4.5%), where the percentages are of those energies' mean size.", "method": "Plane-wave PAW DFT in our DFT code. rev-vdW-DF2 made the structures and vibrations, from starts that learned potentials proposed, and r²SCAN+rVV10, optB88-vdW and RPBE are single points on those structures. optB88-vdW is close kin to rev-vdW-DF2, so their agreement shows little, and RPBE has no dispersion, so it binds large fragments too weakly. A star marks what is adsorbed. Each fragment is alone in its cell on a clean face, where a film that grows is crowded and rough. Energies are electronic, with no zero-point energy unless they say so. The slab is Al66Ti18, with its lowest 48 atoms held, in a cell of 1.40 nm² by 25 Å, with a dipole correction. Its k-mesh is 2×2 shifted for structures and 3×3 shifted for energies, which are extrapolated from a Gaussian smearing of 0.2 eV. Each energy had a search for lower electronic states. rev-vdW-DF2's also tested for a magnet, and the other methods have spin only where it found one. Wavenumbers are with the slab held still, so by the reduced mass the stretch of a bond to one of its atoms is too low, by up to about half where that atom is much the lighter. Reactants and products are each at their lowest found, and apart, from runs that aren't among those timed here. Atoms count as bonded within 1.22 times the sum of their covalent radii plus 0.1 Å, and hollows of different stacking aren't told apart.", "search": "The learned potential PET-MAD began 18 scans and 40 guesses with the bonds half made, and refined the lowest, which it also tried at 24 other places. Another learned potential climbed from 32 copies of the lowest tops. DFT tried 3 of the lowest paths, and a lower one may exist. Moves between sites and conformers are taken to be faster than the step. One calculator jumped between all these structures, which is the likely cause of any warning on its trajectory's energy.", "known_errors": ["Against 15 barriers of small molecules on Ru, Rh, Ir and NiAl, derived from measurements (three are those of functionals that match molecular beams, one of them RPBE), the mean absolute error was 0.41 eV (46% of the mean size) in rev-vdW-DF2, 0.50 (55%) in r²SCAN+rVV10, 0.35 (39%) in optB88-vdW and 0.16 (18%) in RPBE. On average rev-vdW-DF2 put the 7 from the gas 0.56 eV (77%) too low, the 5 splittings on the surface 0.29 eV (31%) too low and the 3 recombinations 0.28 eV (22%) too high. In rev-vdW-DF2, 29 differences between them of over 0.2 eV (0.87 on average) were 58% off, and 86% had the right sign. So rev-vdW-DF2 missed our pass mark (0.2 eV and 25%, with differences under 50% off and 85% right in sign). RPBE met it. Trends between faces are barely tested. No measured case had a halogen, a precursor or a large ligand, or was on Mo or a silicide.", "In all 26 whole reactions that were checked against tabulated enthalpies (of metal halides, carbonyls and RuO₄), all four methods put the way from the gaseous precursor to the film too far uphill, by a mean 1.6 to 1.9 eV a molecule (47% to 57% of the mean size). Their spread doesn't show this error, and how it's shared among the steps is unknown.", "A random 162 steps were searched again on PET-MAD alone, about three times as hard and from another seed. In rev-vdW-DF2 its top was over 0.1 eV lower (about 14% of a typical barrier) in 24, and that much higher in 11. Only 10 of the lower ones were converged saddles that lead to the products, and those were at most 0.5 eV lower.", "As a test of the program alone, VASP made r²SCAN+rVV10 single points on the same structures for 1099 steps of smaller fragments without spin. Its barriers differed from our DFT code's by a mean 0.004 eV (0.6% of their mean size), and by at most 0.03."], "outcome": "The top is a saddle that was converged on DFT's forces, with a negative curvature along its mode. DFT relaxations from its two sides gave the structures before and after it. Those could stop at 0.05 eV/Å, so either may be a shelf and no true minimum.", "top_above_the_reactants_eV": {"rev-vdW-DF2": 0.99, "r²SCAN+rVV10": 1.12, "optB88-vdW": 0.97, "RPBE": 1.11, "range": "0.15 eV, 14% of their mean size (0.15 eV without RPBE)"}, "reaction_energy_eV": {"rev-vdW-DF2": 0.92, "r²SCAN+rVV10": 1.03, "optB88-vdW": 0.92, "RPBE": 1.07, "range": "0.15 eV, 15% of their mean size (0.11 eV without RPBE)", "signs": "agree"}, "rates": {"about": "By transition-state theory, at kT/h over the highest in free energy of the top and the two sides, with no tunnelling, diffusion or count of equivalent paths. Where two fragments meet, a constant is per site, and is to be multiplied by both coverages. The adsorbate's atoms vibrate harmonically on a rigid slab, with imaginary modes and those under 50 cm⁻¹ raised to that, which understates the entropy of what is loosely bound.", "°C": [200, 300, 400], "forward": {"rev-vdW-DF2_zero_point_change_to_the_top_eV": -0.01, "rev-vdW-DF2_prefactor_over_the_top_at_300_°C_per_s": "2.0e+12", "log10_rate_constant_per_s": {"rev-vdW-DF2": [1.9, 3.7, 5.0], "r²SCAN+rVV10": [0.5, 2.6, 4.0], "optB88-vdW": [2.1, 3.9, 5.2], "RPBE": [0.6, 2.7, 4.1], "range": [1.6, 1.3, 1.2], "range_without_RPBE": [1.6, 1.3, 1.2]}}, "backward": {"rev-vdW-DF2_zero_point_change_to_the_top_eV": -0.01, "rev-vdW-DF2_prefactor_over_the_top_at_300_°C_per_s": "3.4e+12", "log10_rate_constant_per_s": {"rev-vdW-DF2": [11.9, 12.0, 12.1], "r²SCAN+rVV10": [11.6, 11.7, 11.9], "optB88-vdW": [12.0, 12.1, 12.2], "RPBE": [12.2, 12.2, 12.3], "range": [0.6, 0.5, 0.4], "range_without_RPBE": [0.4, 0.4, 0.3]}}}, "in_rev-vdW-DF2": {"apart": {"TiCl*": "Ti to 5 Al", "Ti*": "Ti to 4 Al and 1 Ti", "Cl*": "Cl to 2 Al"}, "along_the_path": {"before": {"eV_against_the_top_on_the_structures_mesh": -0.85, "parting_Ti1–Cl2_Å": 2.35, "bonded": "Ti to 4 Al and 1 Ti; Cl to 1 Al"}, "top": {"eV_against_the_top_on_the_structures_mesh": 0.0, "parting_Ti1–Cl2_Å": 3.93, "bonded": "Ti to 4 Al and 1 Ti; Cl to 1 Al"}, "after": {"eV_against_the_top_on_the_structures_mesh": -0.02, "parting_Ti1–Cl2_Å": 4.85, "bonded": "Ti to 4 Al and 1 Ti; Cl to 1 Al"}}, "at_the_top": {"bonds_to_the_slab_Å": {"Ti1–Ti(s)": [2.42], "Ti1–Al(s)": [2.77, 2.79, 2.79, 2.8], "Cl2–Al(s)": [2.25]}, "bader_charge_e": -0.27, "bader_charges_e": {"Ti1": 0.57, "Cl2": -0.84}, "work_function_eV": {"clean": 4.3, "with_it": 4.4}, "d_band_centre_of_the_bonded_atoms_when_clean_eV": 1.23, "moment_of_the_cell_μB": 1.36, "largest_move_of_a_slab_atom_Å": 0.19, "wavenumbers_cm-1": "30i 50 103 173 187 245", "structure_Å": "Ti1 0.00 0.00 1.03; Cl2 -3.26 1.81 2.27; Ti(s) 0.03 0.00 -1.39; Al(s) -1.34 -2.23 0.06; Al(s) 1.41 2.22 0.07; Al(s) 1.39 -2.21 0.07; Al(s) -1.29 2.25 -0.02; Al(s) -4.04 2.11 0.18"}}, "run_times": ["a search for a fragment's poses with the learned potential PET-MAD (86 atoms): 136 s on 16 vCPUs (AMD EPYC).", "a search for a step's saddles with the learned potential PET-MAD (86 atoms): 820 s on 16 vCPUs (AMD EPYC).", "rev-vdW-DF2 search for a saddle and its ends in our DFT code, with the learned potential PET-MAD choosing the steps, 2 runs (86 atoms): 657 to 891 s each on 16 vCPUs (AMD EPYC, Intel Xeon).", "rev-vdW-DF2 relaxation of a slab in our DFT code (84 atoms): 22 s on 16 vCPUs (AMD EPYC).", "rev-vdW-DF2 single point on a slab in our DFT code, with a search for lower electronic states, 3 runs (84 to 86 atoms): 16 to 228 s each on 16 vCPUs (AMD EPYC).", "r²SCAN+rVV10 single point on a slab in our DFT code, with a search for lower electronic states, 2 runs (84 to 86 atoms): 87 to 815 s each on 16 vCPUs (AMD EPYC).", "optB88-vdW single point on a slab in our DFT code, with a search for lower electronic states, 2 runs (84 to 86 atoms): 23 to 403 s each on 16 vCPUs (AMD EPYC, Intel Xeon).", "RPBE single point on a slab in our DFT code, with a search for lower electronic states, 2 runs (84 to 86 atoms): 21 to 301 s each on 16 vCPUs (AMD EPYC, Intel Xeon).", "searches for saddles and their ends with a learned potential, and not DFT (86 atoms): 30 s on one shared H100.", "rev-vdW-DF2 force constants of an adsorbate by finite differences in our DFT code (86 atoms): 161 s on 16 vCPUs (AMD EPYC)."]}